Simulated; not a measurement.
{"formula": "Ba(OH)F", "space_group": "Pmn2_1", "property": "electric field gradients and quadrupole couplings", "method": {"name": "r²SCAN", "program": "dft", "known_error": "In our tests on 74 crystals, 83 quadrupole couplings of various elements lay typically 10% from the measured ones, and within 25% four times in five, though small ones can be far off."}, "notes": ["The gradients are for atoms at rest. Vzz is the tensor's principal value of largest size. A coupling is the size of eQVzz/h, for the isotope's tabulated quadrupole moment Q (Stone, IAEA, INDC(NDS)-0833, 2021).", "Our tests had no ²H. Where water or a CH₃, NH₃ or NH₄ group turns, a measured coupling is an average, and can be far smaller.", "The remaining notes are on the crystal's structure and ground state.", "The gap in r²SCAN is typically 20 to 30% too narrow, by our tests."], "caution": "Some of these results are doubtful; see the notes after them.", "values": {"sites": {"Ba": {"Vzz_1e21_V_per_m2": 8.91, "asymmetry": 0.88, "isotope": "137Ba", "quadrupole_coupling_size_MHz": 50.8, "highest_NQR_line_MHz": 28.5}, "O": {"Vzz_1e21_V_per_m2": 12.1, "asymmetry": 0.03, "Vzz_axis": "towards a neighbouring H", "isotope": "17O", "quadrupole_coupling_size_MHz": 7.5, "highest_NQR_line_MHz": 2.25}, "H": {"Vzz_1e21_V_per_m2": 4.07, "asymmetry": 0.02, "isotope": "2H", "quadrupole_coupling_size_MHz": 0.282, "highest_NQR_line_MHz": 0.212}, "F": {"Vzz_1e21_V_per_m2": 0.76, "asymmetry": 0.02}}}, "structure": {"cell": {"a": 4.163, "b": 6.197, "c": 5.419}, "sites": [["Ba", "2a", 0, 0.2475, 0], ["O", "2a", 0, 0.8551, 0.2094], ["H", "2a", 0, 0.7709, 0.0585], ["F", "2a", 0, 0.6171, 0.7575]], "relaxed_in": "r²SCAN", "starting_structure": "a calculated one, made by putting other elements into a structure from the Materials Project or the Crystallography Open Database and relaxing it with the learned potential PET-OMat"}, "ground_state": {"method": "r²SCAN", "program": "dft", "energy_above_hull_meV_per_atom": 60, "magnetic_order": "none"}, "notes_on_the_results": {"notes": ["Among the atoms of O, Vzz lies along 2 different directions.", "By Löwdin's projections, O's p orbital along the axis of Vzz holds 1.49 electrons, and the two across it 1.80 each on average. These counts move charge from anions to cations, so they compare only between sites with like neighbours, and to about 0.03 electron. In our tests such counts followed large changes of a gradient, but not always those of about 10%.", "Where the asymmetry is near 1, Vzz's sign and axis say little."]}, "run_times": {"this_property": ["r²SCAN single point with electric field gradients (8 atoms, 280 k-points): 14 s on 4 vCPUs (Intel Xeon).", "r²SCAN single point (8 atoms, 280 k-points): 18 s on 4 vCPUs (Intel Xeon).", "Together these used 2.1 vCPU-minutes."]}}